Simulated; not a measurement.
{"formula": "Fe3Al2Si4", "space_group": "Cmcm", "property": "relaxed structure and ground state", "method": {"name": "revPBE", "program": "dft", "in_general": "The crystal is relaxed with density functional theory in a plane-wave PAW code, using revPBE, a GGA functional, with spin. DFT starts from a learned potential's guess (PET-MAD or PET-OMat) where that lies near the starting structure, and from the starting structure too where the guess goes far. A few collinear magnetic orders are tried wherever a moment survives, and the relaxation keeps the starting symmetry unless such an order lowers it. All this is at 0 K, for perfectly ordered crystals, without zero-point energy, spin–orbit coupling, a Hubbard U or long-range dispersion forces."}, "structure": {"cell": {"a": 3.671, "b": 12.273, "c": 10.122}, "sites": [["Fe", "4c", 0, 0.1473, 0.25], ["Fe", "8f", 0, 0.3501, 0.1256], ["Al", "8f", 0, 0.4425, 0.6093], ["Si", "4c", 0, 0.7589, 0.25], ["Si", "4c", 0, 0.9543, 0.25], ["Si", "8f", 0, 0.1806, 0.0133]], "relaxed_in": "revPBE", "starting_structure": "a measured one from the Crystallography Open Database", "before_relaxation": {"space_group": "Cmcm", "cell": {"a": 3.669, "b": 12.385, "c": 10.147}, "sites": [["Fe", "4c", 0, 0.1472, 0.25], ["Fe", "8f", 0, 0.351, 0.1254], ["Al", "8f", 0, 0.4425, 0.6086], ["Si", "4c", 0, 0.7604, 0.25], ["Si", "4c", 0, 0.9552, 0.25], ["Si", "8f", 0, 0.1809, 0.015]]}}, "values": {"volume_Å3_per_atom": 12.67, "density_g_per_cm3": 4.86, "formation_energy_eV_per_atom": -0.39, "band_gap_eV": 0.0, "magnetic_order": "none"}, "measured": ["Measured at 293 K: a = 3.669 Å, b = 12.385 Å and c = 10.147 Å (Yanson et al., Acta Crystallographica C, 1996; COD 2005762). The relaxed volume is 1.1% smaller. In the measured cell, the relaxed fractional coordinates put every atom within 0.02 Å of its measured place."], "notes_on_the_results": {"notes": ["Relaxed Fe₃Al₂Si₄: space group Cmcm, 18 atoms in the primitive cell, 12.67 Å³ per atom, 4.86 g/cm³", "Neighbours: Fe1 has 5 Si (2 at 2.29, 1 at 2.37 and 2 at 2.43 Å), 4 Al at 2.57 Å and 2 Fe at 2.79 Å. Fe2 has 7 Si at 2.34 to 2.57 Å, 2 Fe at 2.52 and 2.79 Å and 2 Al at 2.55 and 2.63 Å. Al has 4 Fe (1 at 2.55, 2 at 2.57 and 1 at 2.63 Å), 5 Si (2 at 2.57, 2 at 2.65 and 1 at 2.85 Å) and 2 Al at 2.62 and 2.85 Å. Si1 has 6 Fe (2 at 2.29 and 4 at 2.49 Å), 3 Si (1 at 2.40 and 2 at 2.77 Å) and 2 Al at 2.85 Å. Si2 has 5 Fe (1 at 2.37 and 4 at 2.57 Å), 1 Si at 2.40 Å and 4 Al at 2.65 Å. Si3 has 4 Fe (2 at 2.34, 1 at 2.37 and 1 at 2.43 Å), 3 Si (2 at 2.52 and 1 at 2.77 Å) and 2 Al at 2.57 Å.", "Formation energy: −0.390 eV per atom, from ferromagnetic bcc Fe (space group Im-3m), fcc Al (space group Fm-3m) and Si (space group Fd-3m).", "Magnetism: no moments. No lower state came from starting with parallel or opposed spins.", "Band gap (revPBE): none, so it is a metal. Its electrons could fill whole bands, but these overlap the next by at least 1.39 eV. The density of states at the Fermi level, averaged over about 0.1 eV, is 0.22 per eV per atom."]}, "run_times": {"this_calculation": ["revPBE single point, 14 runs (18 atoms): from 12 s (180 k-points, light settings) to 45 s (144 k-points, spin-polarised, light settings) on 4 vCPUs (AMD EPYC), summing to 6.7 min.", "revPBE single point, 6 runs (spin-polarised, light settings): from 7 s (36 atoms, 90 k-points) to 23 s (36 atoms, 96 k-points) on 16 vCPUs, summing to 72 s.", "revPBE relaxation (18 atoms, 180 k-points, 7 steps): 15 s on 16 vCPUs (Intel Xeon).", "revPBE single point with band energies (18 atoms, 192 k-points, bands at 187 k-points): 11 s on 16 vCPUs (AMD EPYC).", "Together these used 53 vCPU-minutes."]}}